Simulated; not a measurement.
{"formula": "NiWO4", "space_group": "P2/c", "property": "the optical frequencies, with the atoms that move in each", "method": {"name": "lattice dynamics at Γ, starting from the crystal as relaxed in revPBE+D3", "program": "our DFT code", "run_in": "revPBE+D3", "as_run": ["Our DFT code calculated the vibrations at Γ by perturbation theory in revPBE+D3, for the relaxed crystal, in its magnetic order."], "in_general": "The harmonic frequencies at the zone centre of the primitive cell are calculated in the ground state's own method and magnetic order, for a metal or an insulator. They leave out the longitudinal shift, anharmonicity and the rest of the zone, so they can't show that a crystal is stable. Against 15 or more crystals' measurements, r²SCAN's and HSE06's highest frequency was typically 2 or 3% off, more if soft. Our DFT code gives the force constants, or VASP the forces on displaced atoms, from which our own scripts take them. The scripts impose the crystal's symmetry and the acoustic sum rule, and find the modes."}, "notes": ["Our DFT code calculated the vibrations at Γ by perturbation theory in revPBE+D3, for the relaxed crystal, in its magnetic order."], "caution": "Some of these results are doubtful; see the notes after them.", "structure": {"cell": {"a": 4.579, "b": 5.693, "c": 4.931, "beta": 89.83}, "sites": [["Ni", "2e", 0, 0.1552, 0.25], ["W", "2f", 0.5, 0.6784, 0.25], ["O", "4g", 0.2413, 0.1215, 0.5939], ["O", "4g", 0.2766, 0.3914, 0.0696]], "relaxed_in": "revPBE+D3", "starting_structure": "a measured one from the Crystallography Open Database"}, "values": {"lowest_optical_vibration_at_Γ_in_cm⁻¹": 95, "highest_vibration_at_Γ_without_the_longitudinal_shift_in_cm⁻¹": 829}, "notes_on_the_results": {"notes": ["Optical vibrations at Γ in cm⁻¹, each with the element that has the largest share of its kinetic energy: 95 (88% W), 142 (70% W), 166 (47% W), 177 (48% Ni), 195 (69% Ni), 209 (52% Ni), 217 (73% O), 220 (77% Ni), 225 (74% Ni), 251 (66% O), 268 (85% O), 286 (47% Ni), 302 (67% O), 306 (98% O), 317 (85% O), 325 (93% O), 333 (99% O), 357 (98% O), 373 (91% O), 410 (98% O), 433 (99% O), 441 (98% O), 477 (97% O), 486 (99% O), 526 (99% O), 530 (88% O), 637 (97% O), 647 (97% O), 669 (97% O), 698 (91% O), 732 (93% O), 811 (99% O), 829 (97% O). In a polar crystal these are the transverse frequencies.", "Each element's frequency in cm⁻¹, if one of its atoms moved in every primitive cell, all in step, with the other atoms held, as a root mean square over sites and directions: Ni 216, W 232 and O 496. The root mean square of all the frequencies at Γ, with the three acoustic ones as zero, is 425 cm⁻¹."], "on_the_method": {"caveats": ["D3's coefficients change steeply with this crystal's size, which may have given it a false cell, energy, modulus or magnetic order."]}}, "run_times": {"this_calculation": ["Our DFT code, revPBE+D3 DFPT Γ-point phonons with their ground state (24 atoms, 96 k-points, spin-polarised): 16 min on 16 vCPUs (Intel Xeon)."]}}